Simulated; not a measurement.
{"formula": "YFeGe2", "space_group": "P2_1/m", "property": "a calculation that gave no result", "of": {"calculation": "a search for hops in a learned potential", "settings": {"ion": "Ge", "by": "interstitial"}}, "method": {"name": "a search for hops in a learned potential, for the crystal as relaxed in r²SCAN", "program": "UPET 0.3.1, and the DFT code"}, "notes": ["The remaining notes are on the crystal's structure and ground state.", "r²SCAN puts the magnetic metals Cr, Fe and Co too low in energy beside many of their compounds, so one that has been made can seem unstable, most of all where that element is among its competing phases.", "r²SCAN can give a metal moments that are too large, or that the real one lacks, and can choose the wrong order."], "caution": "Some of these results are doubtful; see the notes after them.", "structure": {"cell": {"a": 4.321, "b": 4.196, "c": 8.292, "beta": 103.56}, "sites": [["Y", "2e", 0.1366, 0.25, 0.2147], ["Fe", "2e", 0.369, 0.25, 0.6227], ["Ge", "2e", 0.423, 0.25, 0.9056], ["Ge", "2e", 0.7991, 0.25, 0.4996]], "relaxed_in": "r²SCAN", "starting_structure": "a calculated one from the Materials Project"}, "ground_state": {"method": "r²SCAN", "program": "dft", "energy_above_hull_meV_per_atom": 81, "magnetic_order": "antiferromagnetic"}, "notes_on_the_results": {"notes": ["No barrier is given for interstitial Ge in all three directions, since the search in the learned potential failed to reach the saddle of a hop that may decide the barrier. So DFT had no sound path to calculate. The search ran in the learned potential PET-OMat, in a supercell of 64 atoms that repeats every 10.2 Å, with the crystal's lattice held. The interstitial and its saddles were then relaxed again in a cell of 320 atoms (17.3 Å), whose energies are given. The interstitial can rest in several forms. Form A is at (0.04, 0.75, 0.18), with 2 Fe at 2.48 to 2.64 Å, 3 Ge at 2.53 to 2.78 Å and 3 Y at 2.68 to 3.02 Å. Form B, which is 0.03 eV higher, is a pair of Ge atoms 2.42 Å apart that share one Ge1 site. Form C, which is 0.42 eV higher, is at (0.59, 0.25, 0.24), with 2 Fe at 2.32 Å, 4 Ge at 2.54 to 2.71 Å and 2 Y at 2.64 to 2.74 Å. Energies are counted from the interstitial's lowest form. The interstitial's lowest hops are one from form A to form B, in which 2 atoms move together, by 1.20 and 0.93 Å, with its saddle at 0.06 eV; one from form A to form B, in which 2 atoms move together, by 1.49 and 1.13 Å, at 0.10 eV; one from form B to form B, in which 3 atoms move together, by 3.43, 1.49 and 1.49 Å, at 0.16 eV (1.49 in the smaller cell); one from form A to form C, in which 2 atoms move together, by 2.59 and 2.14 Å, at 0.74 eV; one from form A to form C, in which 2 atoms move together, by 2.56 and 2.41 Å, at 0.84 eV. Of 40 candidate hops, 29 were followed to a saddle, and 19 of those proved to be several hops in a row. As the potential relaxes them, without DFT, the hops that it followed to a saddle cross the crystal in all three directions at 0.84 eV, which is at best an upper limit. That figure doesn't count as a value. Halfway along, and roughly relaxed by the potential in the smaller cell, one hop whose saddle wasn't reached lies at 1.12 eV. The search broke down there, so that is no result. Every barrier, place, length and energy here, but the perfect crystal's, comes from structures that the learned potential relaxed and DFT didn't. Fixed settings of the search for hops, unless a run says otherwise: BFGS relaxes the defect's forms to 0.015 eV/Å or for 150 steps, whichever comes first. A band starts with 5 to 9 images between its ends, and has springs of 1 eV/Å² and the improved tangent. FIRE moves it to 0.3 eV/Å or for 25 steps, and then, with its top image climbing and looser limits for the others, to 0.04 eV/Å or for 80 steps. A band that passes a resting place is split there. A top image that hasn't settled is then moved on its own, by BFGS. A hop is given up if its ends relax to other places, if over 0.12 eV/Å is left on its top image, or if an atom jumps over 2.2 Å between images. In a larger cell BFGS relaxes each form and saddle to 0.01 eV/Å or for 110 steps, with a saddle kept from moving along its band. Any band still running 120 minutes into the search is stopped, and so is any relaxation at 180 minutes. In the supercell the potential has 0.12 eV for the saddle that limits its own easiest path, and on the same structures, with no atom moved, a second potential, MACE-MPA-0, has 0.15 eV.", "In hindsight, the atoms don't move in step in the hop whose moves are 3.43, 1.49 and 1.49 Å, though they're said to move together. At the top of its path, at least one of them has under a third of the fastest one's pace, for the length of its move.", "The remaining notes are on the crystal's structure and ground state.", "The crystal's relaxation began in space group Cmcm with 8 atoms in the primitive cell, and didn't keep that symmetry.", "Against the structure on which the magnetic orders were first compared, the lowest one's relaxation strains the crystal by up to 2.9% and shifts atoms by up to 0.25 Å."]}, "run_times": {"this_calculation": ["The learned potential PET-OMat, relaxations and nudged elastic bands for an interstitial's hops (65 atoms, at least 29 paths, minima and saddles relaxed again with 321 atoms): 42 min on 16 vCPUs (AMD EPYC)."]}}